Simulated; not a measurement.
{"material": "amorphous Ta₂O₅ on monolayer WSe₂", "family": "amorphous insulators on monolayer channels", "design": {"channel": "WSe2", "host": "Ta", "guest": null, "share": 0.2, "nitrogen": 0}, "what": "one periodic stack of amorphous Ta₂O₅ and monolayer WSe₂, with two interfaces", "formula": "Ta34W12H8O89Se24", "method": "A stack is periodic, with one perfect trigonal prismatic sheet of 12 formula units between the two faces of a film of the insulator. The film was melted and quenched alone by the learned potential PET-MAD, with every mass set to 25 u, and four hydrogens on each face, which extra anions balance (two H₂O in an oxide). Restraints kept it within 21 Å, the anions apart, and each hydrogen on an anion near its face. That potential, with D3's dispersion, laid the sheet on the film and set the stack's height. Then r²SCAN+rVV10 relaxed its atoms for up to about eight steps at Γ, and r²SCAN at one other k-point lined up the sheet and the film's middle by the potentials at their atoms. The insulator's edges are medians over 6 cells of the glass alone, which PET-MAD quenched and r²SCAN relaxed. They are from PBE0 with 1/ε∞ of exact exchange, in one snapshot of PET-MAD's zero-point and 300 K vibrations. The sheet is cut from the 2H crystal, as r²SCAN+rVV10 relaxes that. Its edges are the free sheet's in HSE06, each moved as spin–orbit coupling moves r²SCAN's. The code is our DFT code, but for the crystal, the spin–orbit shifts and the glass's ε∞, which are VASP's.", "check_against_measurements": {"summary": "This method failed its check, against 20 barriers for holes by photoemission on MoS₂ and WS₂ of one or more layers. A change of insulator was 1.31 eV off (root mean square), where 0.5 was allowed and predicting no change gives 1.28. The values were 1.0 eV off, and the worst, one each of TiO₂ and ZnO, 2.5 eV. Three changes of channel on silica were 0.95 eV off, against 0.57. Six conduction edges by internal photoemission were from 0.4 eV too low to 1.4 eV too high. These figures are from before hydrogen was tethered to the anions in the melt. The channel's gap, which the barrier for electrons subtracts, is unchecked, as are the density, the permittivity and the bonds.", "properties": {}}, "caveats": ["The barriers rest on the dipoles of the film's faces, which the potential and the assumed amount of hydrogen set, and the standard errors leave that out. The potential feels no long-range field, and nothing keeps a film unpolarised. So a stack's barriers are for the film's middle, between faces whose own can differ by 2 eV. An insulator that is grown on a sheet may meet it quite differently, and its screening of the sheet's gap isn't included.", "A stack has a gap if r²SCAN gives it over 0.3 eV at its one k-point. The others are averaged in, and the mean is unsound if they are the majority.", "By our own rule, a cell is partly crystallised if its cations' strongest Bragg peak is over half a perfect crystal's. Glassy ones have 0.15 to 0.4 of it, and some lie between.", "The hybrid's gaps of these glasses can miss those of real films by about 2 eV either way. Silica's is 9.9 eV against a measured 8.9 (Afanas'ev and Stesmans, 2000).", "The quick quench leaves defects in some films, such as molecules of water, or silicon with under four anions."], "this_stack": {"electron_barrier_ev": 0.542, "hole_barrier_ev": 3.374, "r2scan_gap_at_one_k_point_ev": 1.814}, "mean_of_all_stacks": {"electron_barrier_ev": 0.277, "hole_barrier_ev": 3.639, "percent_with_a_gap": 100.0}, "partly_crystallised": false, "strongest_bragg_peak_of_the_cations": 0.217, "closest_pair_across_without_hydrogen": {"atoms": "Se–O", "angstrom": 2.89}, "hydrogens_on_no_anion": 0, "quench_ps": 14.1, "structure_from_learned_potential": {"lattice_angstrom": [[11.424, 0.0, 0.0], [-5.712, 9.894, 0.0], [0.0, 0.0, 27.506]], "sites_fractional": [["W", 0.1694, 0.677, 0.0528], ["Se", 0.8352, 0.3431, 0.993], ["Se", 0.8364, 0.3443, 0.1139], ["W", 0.3359, 0.0098, 0.0528], ["Se", 0.002, 0.6756, 0.9923], ["Se", 0.0024, 0.6765, 0.1133], ["W", 0.1688, 0.1764, 0.0526], ["Se", 0.835, 0.8438, 0.9927], ["Se", 0.8365, 0.8431, 0.1138], ["W", 0.3363, 0.5109, 0.0525], ["Se", 0.0019, 0.1765, 0.9927], ["Se", 0.0039, 0.1775, 0.1137], ["W", 0.5027, 0.8442, 0.0538], ["Se", 0.1689, 0.5097, 0.9924], ["Se", 0.1705, 0.5109, 0.1128], ["W", 0.5031, 0.3441, 0.0529], ["Se", 0.1691, 0.0095, 0.9922], ["Se", 0.1676, 0.0082, 0.1122], ["W", 0.6698, 0.6765, 0.0534], ["Se", 0.3362, 0.3435, 0.9922], ["Se", 0.3354, 0.3443, 0.1123], ["W", 0.8366, 0.0106, 0.0537], ["Se", 0.5039, 0.6782, 0.9932], ["Se", 0.5025, 0.6764, 0.1136], ["W", 0.6688, 0.1782, 0.054], ["Se", 0.3373, 0.8437, 0.9926], ["Se", 0.3352, 0.8436, 0.1136], ["W", 0.8351, 0.5099, 0.0532], ["Se", 0.503, 0.1773, 0.9926], ["Se", 0.5007, 0.177, 0.1138], ["W", 0.0014, 0.8419, 0.0525], ["Se", 0.6693, 0.5105, 0.9924], ["Se", 0.6687, 0.5098, 0.1139], ["W", 0.0025, 0.3435, 0.0532], ["Se", 0.6701, 0.0125, 0.9942], ["Se", 0.6696, 0.0108, 0.1142], ["O", 0.2621, 0.2389, 0.3132], ["O", 0.5768, 0.195, 0.3439], ["O", 0.63, 0.8772, 0.8941], ["O", 0.3901, 0.0414, 0.6903], ["O", 0.8965, 0.9494, 0.4183], ["O", 0.5015, 0.4902, 0.5621], ["O", 0.514, 0.5613, 0.647], ["O", 0.4552, 0.2519, 0.2709], ["Ta", 0.9233, 0.4269, 0.7662], ["Ta", 0.9625, 0.9099, 0.6855], ["Ta", 0.427, 0.3398, 0.8073], ["O", 0.364, 0.2574, 0.5134], ["O", 0.108, 0.1042, 0.6912], ["O", 0.887, 0.5647, 0.789], ["O", 0.8078, 0.3996, 0.2908], ["Ta", 0.4055, 0.7507, 0.57], ["O", 0.6382, 0.7471, 0.4603], ["O", 0.8976, 0.2383, 0.7755], ["O", 0.3777, 0.6207, 0.5132], ["O", 0.227, 0.7582, 0.5432], ["Ta", 0.4175, 0.1286, 0.5279], ["Ta", 0.9934, 0.305, 0.5721], ["O", 0.2911, 0.6018, 0.6129], ["O", 0.4027, 0.6627, 0.4001], ["Ta", 0.8466, 0.8361, 0.4783], ["O", 0.4126, 0.8789, 0.6155], ["O", 0.4584, 0.4858, 0.4588], ["O", 0.2844, 0.7943, 0.3321], ["O", 0.0001, 0.4831, 0.7077], ["O", 0.1818, 0.3503, 0.2568], ["O", 0.6088, 0.956, 0.4378], ["Ta", 0.8702, 0.0299, 0.3629], ["O", 0.8056, 0.9711, 0.5055], ["O", 0.6351, 0.0739, 0.7186], ["Ta", 0.7121, 0.074, 0.4969], ["O", 0.1498, 0.5259, 0.3209], ["Ta", 0.3479, 0.42, 0.5192], ["O", 0.7568, 0.8717, 0.3295], ["O", 0.0006, 0.1607, 0.6092], ["O", 0.7712, 0.7322, 0.5393], ["O", 0.5753, 0.133, 0.5027], ["O", 0.8219, 0.8214, 0.6394], ["O", 0.714, 0.5423, 0.615], ["Ta", 0.0005, 0.4893, 0.2786], ["O", 0.3431, 0.2739, 0.6273], ["O", 0.811, 0.1835, 0.5547], ["O", 0.1759, 0.3808, 0.6744], ["Ta", 0.3245, 0.3066, 0.2477], ["O", 0.197, 0.3507, 0.5673], ["O", 0.612, 0.482, 0.8018], ["Ta", 0.4446, 0.4927, 0.3926], ["O", 0.5677, 0.7624, 0.5916], ["O", 0.2963, 0.9917, 0.4842], ["O", 0.4604, 0.2027, 0.7764], ["O", 0.7112, 0.647, 0.2591], ["O", 0.0214, 0.8597, 0.4939], ["Ta", 0.6852, 0.6889, 0.5982], ["O", 0.0117, 0.6327, 0.4673], ["O", 0.9703, 0.832, 0.32], ["O", 0.1006, 0.8967, 0.6515], ["O", 0.8521, 0.9917, 0.7161], ["O", 0.9465, 0.3071, 0.3123], ["O", 0.6787, 0.9437, 0.8023], ["O", 0.6702, 0.6244, 0.7213], ["O", 0.2154, 0.1799, 0.7883], ["Ta", 0.5379, 0.3844, 0.6154], ["O", 0.5538, 0.2699, 0.5743], ["Ta", 0.7711, 0.6406, 0.777], ["O", 0.5902, 0.6066, 0.3544], ["O", 0.5742, 0.3158, 0.6756], ["O", 0.8236, 0.3914, 0.3987], ["O", 0.5182, 0.8827, 0.5198], ["Ta", 0.2928, 0.577, 0.7938], ["Ta", 0.5855, 0.7629, 0.8386], ["O", 0.3179, 0.0293, 0.5841], ["Ta", 0.4798, 0.5653, 0.7124], ["O", 0.8143, 0.6737, 0.4387], ["O", 0.2731, 0.4226, 0.3645], ["O", 0.0249, 0.2284, 0.39], ["Ta", 0.1186, 0.3036, 0.3252], ["O", 0.2656, 0.0152, 0.3438], ["O", 0.05, 0.6702, 0.274], ["Ta", 0.0424, 0.3395, 0.4482], ["O", 0.1944, 0.3384, 0.4697], ["Ta", 0.1359, 0.8393, 0.3147], ["O", 0.8477, 0.2016, 0.4568], ["Ta", 0.4998, 0.7789, 0.4592], ["O", 0.3057, 0.5931, 0.7209], ["Ta", 0.163, 0.8014, 0.4894], ["Ta", 0.7701, 0.0635, 0.7532], ["O", 0.3869, 0.7183, 0.8376], ["Ta", 0.5577, 0.1959, 0.7234], ["Ta", 0.7669, 0.2759, 0.3448], ["Ta", 0.899, 0.5883, 0.4102], ["O", 0.7311, 0.3215, 0.7504], ["O", 0.194, 0.9268, 0.2505], ["O", 0.2444, 0.1609, 0.2044], ["O", 0.4479, 0.3274, 0.3816], ["O", 0.536, 0.6107, 0.8775], ["O", 0.4059, 0.3939, 0.7315], ["O", 0.0311, 0.4443, 0.2163], ["O", 0.0036, 0.1085, 0.3141], ["O", 0.7526, 0.7554, 0.82], ["O", 0.0193, 0.438, 0.6165], ["O", 0.1949, 0.7316, 0.6664], ["O", 0.8109, 0.5849, 0.3502], ["O", 0.4223, 0.3138, 0.8702], ["O", 0.5058, 0.6697, 0.7733], ["O", 0.4647, 0.4729, 0.2268], ["O", 0.7587, 0.1099, 0.3593], ["O", 0.0247, 0.3959, 0.5126], ["Ta", 0.2364, 0.6642, 0.3801], ["Ta", 0.1655, 0.5546, 0.663], ["Ta", 0.4082, 0.1923, 0.3348], ["O", 0.0988, 0.4977, 0.4137], ["O", 0.1031, 0.508, 0.7993], ["Ta", 0.1689, 0.2393, 0.6423], ["O", 0.2749, 0.7691, 0.4401], ["O", 0.9279, 0.7963, 0.7375], ["O", 0.0677, 0.7, 0.3749], ["O", 0.3099, 0.4336, 0.8136], ["Ta", 0.7645, 0.7054, 0.3188], ["Ta", 0.2837, 0.9224, 0.6424], ["H", 0.5608, 0.5402, 0.2364], ["H", 0.158, 0.8613, 0.2247], ["H", 0.2212, 0.0724, 0.2189], ["H", 0.0848, 0.3993, 0.2161], ["H", 0.1996, 0.1533, 0.754], ["H", 0.5101, 0.5168, 0.8832], ["H", 0.5958, 0.8306, 0.9246], ["H", 0.1588, 0.2191, 0.7943]]}, "structure_after_r2scan": {"lattice_angstrom": [[11.424, 0.0, 0.0], [-5.712, 9.894, 0.0], [0.0, 0.0, 27.506]], "sites_fractional": [["W", 0.1644, 0.6948, 0.05], ["Se", 0.8302, 0.3604, 0.99], ["Se", 0.8315, 0.3621, 0.1117], ["W", 0.3312, 0.0277, 0.0501], ["Se", 0.9971, 0.693, 0.9892], ["Se", 0.9977, 0.6946, 0.1109], ["W", 0.164, 0.1941, 0.0501], ["Se", 0.8297, 0.8613, 0.9895], ["Se", 0.8316, 0.8606, 0.1113], ["W", 0.331, 0.5278, 0.0502], ["Se", 0.9968, 0.194, 0.9898], ["Se", 0.9987, 0.1949, 0.1115], ["W", 0.4975, 0.8617, 0.0513], ["Se", 0.1638, 0.5273, 0.9895], ["Se", 0.1654, 0.5287, 0.1105], ["W", 0.497, 0.3608, 0.0505], ["Se", 0.1642, 0.0274, 0.9891], ["Se", 0.1618, 0.0245, 0.1096], ["W", 0.6645, 0.6947, 0.0507], ["Se", 0.331, 0.3611, 0.9894], ["Se", 0.3297, 0.3612, 0.1106], ["W", 0.8314, 0.0279, 0.051], ["Se", 0.4978, 0.6955, 0.9906], ["Se", 0.4974, 0.6939, 0.1115], ["W", 0.6638, 0.1958, 0.0514], ["Se", 0.3321, 0.8614, 0.9896], ["Se", 0.3299, 0.8612, 0.1113], ["W", 0.8309, 0.5275, 0.0505], ["Se", 0.4981, 0.195, 0.9898], ["Se", 0.4958, 0.1942, 0.1117], ["W", 0.9961, 0.8594, 0.0495], ["Se", 0.6638, 0.5276, 0.9899], ["Se", 0.6642, 0.5276, 0.1113], ["W", 0.9974, 0.361, 0.0506], ["Se", 0.6649, 0.0304, 0.9913], ["Se", 0.6647, 0.0285, 0.1119], ["O", 0.2648, 0.2363, 0.3114], ["O", 0.5816, 0.1944, 0.3401], ["O", 0.6325, 0.8847, 0.8911], ["O", 0.3874, 0.0348, 0.6899], ["O", 0.9014, 0.9453, 0.4198], ["O", 0.5023, 0.4861, 0.5626], ["O", 0.5134, 0.5518, 0.6486], ["O", 0.4585, 0.2557, 0.2691], ["Ta", 0.9218, 0.4197, 0.7668], ["Ta", 0.9572, 0.8981, 0.6881], ["Ta", 0.4197, 0.3274, 0.8108], ["O", 0.3672, 0.2536, 0.5122], ["O", 0.1068, 0.0914, 0.7036], ["O", 0.8836, 0.5543, 0.7915], ["O", 0.8185, 0.404, 0.2911], ["Ta", 0.4088, 0.745, 0.5712], ["O", 0.6419, 0.7423, 0.4591], ["O", 0.8918, 0.2293, 0.7738], ["O", 0.3839, 0.6187, 0.5133], ["O", 0.2313, 0.7511, 0.5442], ["Ta", 0.4198, 0.1237, 0.528], ["Ta", 0.0072, 0.303, 0.5723], ["O", 0.2953, 0.5967, 0.6155], ["O", 0.4037, 0.6579, 0.4003], ["Ta", 0.8514, 0.8287, 0.4785], ["O", 0.414, 0.8732, 0.6162], ["O", 0.465, 0.4832, 0.4578], ["O", 0.2895, 0.7946, 0.3333], ["O", 0.9993, 0.482, 0.7086], ["O", 0.1846, 0.351, 0.2578], ["O", 0.6127, 0.9523, 0.4397], ["Ta", 0.8726, 0.0275, 0.3651], ["O", 0.8071, 0.9619, 0.5064], ["O", 0.63, 0.0668, 0.7191], ["Ta", 0.7176, 0.0669, 0.4997], ["O", 0.1556, 0.5274, 0.3219], ["Ta", 0.3524, 0.4167, 0.5173], ["O", 0.7595, 0.8687, 0.3319], ["O", 0.0218, 0.1596, 0.6124], ["O", 0.7731, 0.7242, 0.5395], ["O", 0.5791, 0.1267, 0.5061], ["O", 0.8206, 0.8073, 0.6405], ["O", 0.7112, 0.5315, 0.6159], ["Ta", 0.0088, 0.4876, 0.2771], ["O", 0.3358, 0.27, 0.6294], ["O", 0.8237, 0.1739, 0.5567], ["O", 0.1687, 0.3723, 0.6793], ["Ta", 0.329, 0.3092, 0.2455], ["O", 0.2003, 0.3539, 0.5609], ["O", 0.6052, 0.4708, 0.8055], ["Ta", 0.4476, 0.4902, 0.3917], ["O", 0.569, 0.7546, 0.5939], ["O", 0.2998, 0.987, 0.4844], ["O", 0.4561, 0.1944, 0.777], ["O", 0.7202, 0.6492, 0.2596], ["O", 0.0256, 0.8561, 0.4942], ["Ta", 0.6853, 0.6788, 0.598], ["O", 0.0147, 0.63, 0.4691], ["O", 0.9755, 0.8308, 0.3204], ["O", 0.1019, 0.8985, 0.6527], ["O", 0.8475, 0.9832, 0.7128], ["O", 0.9529, 0.3056, 0.3113], ["O", 0.6772, 0.9323, 0.7997], ["O", 0.6641, 0.6071, 0.7234], ["O", 0.2084, 0.1627, 0.7954], ["Ta", 0.5326, 0.3782, 0.617], ["O", 0.5479, 0.2626, 0.5763], ["Ta", 0.7634, 0.6257, 0.7797], ["O", 0.592, 0.6019, 0.3529], ["O", 0.5659, 0.3089, 0.6769], ["O", 0.8228, 0.3847, 0.3987], ["O", 0.5249, 0.8771, 0.5215], ["Ta", 0.2905, 0.5666, 0.7955], ["Ta", 0.5839, 0.7592, 0.8396], ["O", 0.3174, 0.0227, 0.5837], ["Ta", 0.4752, 0.5546, 0.7138], ["O", 0.8193, 0.6675, 0.4398], ["O", 0.2742, 0.4163, 0.3647], ["O", 0.026, 0.2261, 0.3905], ["Ta", 0.1218, 0.2955, 0.3249], ["O", 0.2709, 0.0149, 0.343], ["O", 0.0596, 0.6696, 0.2747], ["Ta", 0.0423, 0.3387, 0.4479], ["O", 0.1999, 0.3455, 0.4665], ["Ta", 0.141, 0.8385, 0.3138], ["O", 0.8501, 0.1943, 0.4586], ["Ta", 0.5033, 0.7739, 0.4596], ["O", 0.3027, 0.5877, 0.7224], ["Ta", 0.1688, 0.7954, 0.49], ["Ta", 0.7664, 0.0543, 0.7514], ["O", 0.3856, 0.7089, 0.8387], ["Ta", 0.5541, 0.1899, 0.7242], ["Ta", 0.7713, 0.2746, 0.3434], ["Ta", 0.906, 0.5836, 0.4104], ["O", 0.7289, 0.3171, 0.7493], ["O", 0.1999, 0.9268, 0.2503], ["O", 0.2478, 0.1669, 0.2012], ["O", 0.4525, 0.3257, 0.3803], ["O", 0.5385, 0.6109, 0.8798], ["O", 0.3956, 0.3823, 0.7325], ["O", 0.0317, 0.4436, 0.2138], ["O", 0.0059, 0.1013, 0.316], ["O", 0.7485, 0.7454, 0.8206], ["O", 0.0239, 0.432, 0.617], ["O", 0.194, 0.7259, 0.6661], ["O", 0.8182, 0.5852, 0.3515], ["O", 0.4162, 0.2914, 0.8721], ["O", 0.5012, 0.6576, 0.7746], ["O", 0.4668, 0.4759, 0.2239], ["O", 0.7627, 0.1088, 0.3595], ["O", 0.0223, 0.3906, 0.5129], ["Ta", 0.2386, 0.6608, 0.3793], ["Ta", 0.1659, 0.5486, 0.6644], ["Ta", 0.4124, 0.1923, 0.3329], ["O", 0.0918, 0.4966, 0.4135], ["O", 0.1005, 0.4965, 0.7999], ["Ta", 0.1675, 0.2246, 0.6546], ["O", 0.2787, 0.7638, 0.4415], ["O", 0.9216, 0.7826, 0.7385], ["O", 0.0741, 0.7026, 0.3763], ["O", 0.3083, 0.4244, 0.8169], ["Ta", 0.7705, 0.7049, 0.3192], ["Ta", 0.2824, 0.9163, 0.6422], ["H", 0.5609, 0.5415, 0.2342], ["H", 0.1707, 0.8647, 0.2233], ["H", 0.223, 0.0773, 0.2146], ["H", 0.0865, 0.4005, 0.2107], ["H", 0.1813, 0.1352, 0.7613], ["H", 0.548, 0.5369, 0.8919], ["H", 0.6007, 0.8511, 0.9235], ["H", 0.1452, 0.1883, 0.8077]]}, "definitions": "The barrier for holes is the channel's valence edge less the insulator's, and that for electrons is the insulator's conduction edge less the channel's. By our own rule, the glass's valence edge passes over one filled level for every 20 anions, which in oxides usually puts it 0.2 to 0.7 eV under the highest, and with nitrogen can put it further. Its conduction edge passes over up to as many empty levels that are spread over fewer than ten atoms.", "run_times": ["r²SCAN and HSE06 on the channel in our DFT code, 2 runs (3 to 12 atoms): 24 to 45 s each on 16 vCPUs (AMD EPYC, Intel Xeon).", "melt, quench and vibrations of the glass with PET-MAD, 6 runs (98 atoms): 900 to 1,981 s each on 4 vCPUs (AMD EPYC, Intel Xeon).", "r²SCAN relaxation of the glass in our DFT code, 6 runs (98 atoms): 135 to 507 s each on 16 vCPUs (AMD EPYC, Intel Xeon).", "levels of the glass in our DFT code, once with HSE06 and twice with dielectric-dependent PBE0, 6 runs (98 atoms): 205 to 414 s each on 16 vCPUs (AMD EPYC).", "melt and quench of the film with PET-MAD, 16 runs (131 atoms): 1,099 to 2,170 s each on 4 vCPUs (AMD EPYC, Intel Xeon).", "relaxation of the sheet on the film with PET-MAD and D3, 16 runs (167 atoms): 365 to 688 s each on 4 vCPUs (AMD EPYC).", "r²SCAN+rVV10 relaxation of the stack in our DFT code, 16 runs (167 atoms): 73 to 326 s each on 16 vCPUs (AMD EPYC, Intel Xeon)."]}